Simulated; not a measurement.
{"formula": "AuCl", "space_group": "I4_1/amd", "property": "point defect", "of": {"defect": "F on Cl's site"}, "method": {"name": "r²SCAN+rVV10 supercell at one k-point, searched from several starting structures in PBEsol, corrected for its size, and set against HSE06's band edges", "program": "VASP 6.6.1, with our DFT code for the band edges and the permittivity, and pydefect 0.10.1 for the correction"}, "notes": ["Charges from +2 to −2 were calculated, in a supercell of 48 atoms whose images lie 10.9 Å apart. There, at one mean-value k-point, away from Γ, VASP relaxed 15 defect structures with PBEsol, and then, with r²SCAN+rVV10, the best at each charge that the defect held. A relaxation stops, often at its first step in the second functional, once it is predicted to gain under 4 meV more in the first or 8 meV in the second, and that gain is counted. One that runs out of steps may have up to 50 meV left. The size correction (after Kumagai and Oba) uses a static permittivity of 5.6 to 5.7 by axis.", "The band edges are HSE06's, by our DFT code, 2.1 eV apart. Aligned by the mean electrostatic potential, HSE06's valence-band top lies 0.41 eV below r²SCAN+rVV10's, and its conduction-band bottom 0.01 eV below r²SCAN+rVV10's, whose gap is 1.75 eV with the supercell's settings. These values leave out spin–orbit coupling, which narrows the ground state's gap by 0.36 eV. Unless it is said below, a deep level stays put while those edges move, so its depth changes by that edge's shift.", "An electron that might trap itself beside it wasn't sought. Only the nearest neighbours are listed, so longer bonds may be left out.", "The remaining notes are on the crystal's structure and ground state.", "In our tests on compounds of Rh, Ir, Pd, Pt or Au with oxygen or a halogen, the gap in r²SCAN+rVV10 was typically 30 to 50% narrower than HSE06's, which may itself be too wide.", "With spin–orbit coupling a gap in r²SCAN+rVV10 is usually too narrow, so it needn't be nearer the real one than the gap without."], "caution": "Some of these results are doubtful; see the notes after them.", "structure": {"origin_choice": 2, "cell": {"a": 6.723, "c": 8.588}, "sites": [["Au", "8c", 0, 0, 0], ["Cl", "8e", 0, 0.25, 0.1844]], "relaxed_in": "r²SCAN+rVV10", "starting_structure": "a calculated one from the Materials Project"}, "values": {"stable_charges": null, "transition_levels": null, "formation_energy_with_fermi_level_at_valence_band_top_eV": null, "formation_energy_with_fermi_level_in_mid_gap_eV": null}, "ground_state": {"method": "r²SCAN+rVV10", "program": "our DFT code", "energy_above_hull_meV_per_atom": 9, "magnetic_order": "none"}, "notes_on_the_results": {"notes": ["The defect's levels aren't settled, since at a charge of −2 the whole cell rearranged. Started from the same rearrangement, the perfect supercell gains nothing that matters in PBEsol, so the rearrangement is the defect's own, and reaches too far for this cell.", "The study goes on without counting those runs of the defect, so none of the numbers below is settled. The states that are counted give no level in the gap.", "At a charge of 0, it has 2 Au at 2.10 Å, where Cl had 2 Au at 2.31 Å.", "Formation energy, not settled: 0.40 eV with the Fermi level in mid-gap (0.40 eV at the valence-band top and 0.40 eV at the conduction-band bottom), with chemical potentials, counted from the elements at 0 K, of −1.65 eV for F and −0.63 eV for Cl, in equilibrium with elemental Au, solid AuCl₂ from the Materials Project and solid AuClF from our own calculations. By these energies the crystal can't form from Cl₂ at 1000 K and 1 bar (−1.20 eV for Cl), so, of the growths that its competing phases allow, the one that needs the least of that gas is taken, whether or not it is the best. These energies put the crystal 9 meV per atom above its competing phases of other formulas, which is within the functional's error, so it is taken as level with them, which narrows the chemical potentials' range or fixes them.", "At a charge of −2 at least one starting structure didn't settle, or rearranged the whole cell, and is left out.", "These further numbers aren't settled. Another state at a charge of −2 isn't counted, since the whole cell rearranged. If it is counted, then by r²SCAN+rVV10's own states, at 0, −1 and −2, (0/−2) lies 0.28 eV below the conduction-band bottom."], "on_the_method": {"known_error": "This sort of defect wasn't checked systematically, but donors' levels deeper than 0.1 eV were 0.4 eV from measured ones on average, and anion vacancies' 0.6 eV; formation energies were 0.5 eV off for Schottky and Frenkel pairs, nearly all in halides, and a like calculation of neutral oxygen vacancies was 0.8 eV off."}}, "run_times": {"this_property": ["Our DFT code, r²SCAN single point, 2 runs (8 atoms): 6 s (75 k-points) and 8 s (192 k-points) on 4 vCPUs (AMD EPYC).", "Our DFT code, r²SCAN single point with band energies, 2 runs (8 atoms, 75 k-points): 6 s (bands at 3 k-points) and 9 s (bands at 59 k-points) on 4 vCPUs (AMD EPYC).", "Our DFT code, HSE06 single point with band energies (8 atoms, 75 k-points, bands at 1 k-point): 33 s on 16 vCPUs (AMD EPYC).", "Our DFT code, r²SCAN single point with band energies (8 atoms, 5×5×5 k-mesh, bands at 4 k-points): 6 s on 4 vCPUs (AMD EPYC).", "Our DFT code, r²SCAN DFPT Γ-point phonons, permittivity and Born charges with their ground state (8 atoms, 72 k-points, 6×6×6 k-mesh for the density and further k-points of its own for the field's response): 42 s on 16 vCPUs (AMD EPYC).", "pydefect, finite-size charge corrections, 15 runs: 2 to 3 s each on 4 vCPUs (AMD EPYC), summing to 38 s.", "Its runs, timed or not, include those on the perfect crystal, and any on an element, but not those behind its hull of competing phases."]}}